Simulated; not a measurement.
{"formula": "CdAlSbS", "space_group": "R3m", "property": "point defect", "of": {"defect": "interstitial H"}, "method": {"name": "r²SCAN+rVV10 supercell at one k-point, searched from several starting structures in PBEsol, corrected for its size, and set against HSE06's band edges", "program": "VASP 6.6.1, with our DFT code for the band edges and the permittivity, and pydefect 0.10.1 for the correction", "known_error": "Hydrogen's levels were 0.07 eV from measured ones on average in eight semiconductors; formation energies were 0.5 eV off for Schottky and Frenkel pairs, nearly all in halides, and a like calculation of neutral oxygen vacancies was 0.8 eV off."}, "notes": ["Charges from +1 to −1 were calculated, in a supercell of 48 atoms whose images lie 11.2 Å apart. There, at one mean-value k-point, away from Γ, VASP relaxed eleven defect structures with PBEsol, and then, with r²SCAN+rVV10, the best at each charge that the defect held. A relaxation stops, often at its first step in the second functional, once it is predicted to gain under 4 meV more in the first or 8 meV in the second, and that gain is counted. One that runs out of steps may have up to 50 meV left. The size correction (after Kumagai and Oba) uses a static permittivity of 10.4 to 10.7 by axis.", "H₂ is taken as no richer than at 1000 K and 1 bar, and all else is at 0 K. Steam and hydrogen's other gaseous compounds are counted only as solids at 0 K, so in a crystal that hydrogen reduces easily the true formation energy is higher.", "Only its likeliest places were calculated, so a lower one may have been missed. Only the nearest neighbours are listed, so longer bonds may be left out.", "The remaining notes are on the crystal's structure and ground state.", "Without spin–orbit coupling, a narrow gap in r²SCAN+rVV10 of a compound of Sb, Te, Hg or Tl can be too wide as well as too narrow.", "With spin–orbit coupling a gap in r²SCAN+rVV10 is usually too narrow, so it needn't be nearer the real one than the gap without."], "values": {"host_band_gap_eV": 1.05, "stable_charges": [1, -1], "transition_levels": [{"charges": "+1/-1", "above_valence_band_eV": 0.58, "below_conduction_band_eV": 0.46}], "formation_energy_with_fermi_level_at_valence_band_top_eV": {"+1": 1.33, "-1": 2.49}, "formation_energy_with_fermi_level_in_mid_gap_eV": 1.85, "growth_for_these_energies": {"favours_the_defect": "most", "chemical_potentials_from_elements_at_0_K_eV": {"H": -0.71}, "in_equilibrium_with": ["H₂ gas at 1000 K and 1 bar"]}}, "structure": {"cell": {"a": 4.267, "c": 20.548}, "sites": [["Cd", "3a", 0, 0, 0], ["Al", "3a", 0, 0, 0.4883], ["Sb", "3a", 0, 0, 0.8657], ["S", "3a", 0, 0, 0.3769]], "relaxed_in": "r²SCAN+rVV10", "starting_structure": "a calculated one, made by putting other elements into a structure from the Materials Project or the Crystallography Open Database and relaxing it with the learned potential PET-OMat"}, "ground_state": {"method": "r²SCAN+rVV10", "program": "our DFT code", "energy_above_hull_meV_per_atom": 36, "magnetic_order": "none"}, "notes_on_the_results": {"notes": ["Aligned by the mean electrostatic potential, HSE06's valence-band top lies 0.22 eV below r²SCAN+rVV10's, and its conduction-band bottom 0.21 eV above r²SCAN+rVV10's, whose gap is 0.62 eV with the supercell's settings. These values leave out spin–orbit coupling, which narrows the ground state's gap by 0.20 eV. Unless it is said below, a deep level stays put while those edges move, so its depth changes by that edge's shift.", "The level (+1/−1) takes more than one electron at once (negative U), and there the charge 0 lies 0.44 eV higher by a hydrogen-like estimate.", "At a charge of +1, it has 1 Al at 1.74 Å and 1 Sb at 1.74 Å. At a charge of −1, it has 1 Al at 1.76 Å and 1 Cd at 1.97 Å."]}, "run_times": {"this_property": ["Our DFT code, r²SCAN single point, 2 runs (4 atoms): 5 s (108 k-points) and 8 s (392 k-points) on 4 vCPUs.", "Our DFT code, r²SCAN single point with band energies, 4 runs (4 atoms, 242 k-points): from 4 s (bands at 12 k-points) to 12 s (bands at 150 k-points) on 4 vCPUs, summing to 28 s.", "Our DFT code, HSE06 single point with band energies (4 atoms, 196 k-points, bands at 1 k-point): 20 s on 16 vCPUs (AMD EPYC 9R45).", "Our DFT code, r²SCAN single point with band energies (4 atoms, 196 k-points, bands at 4 k-points): 3 s on 4 vCPUs (Intel Xeon 6975P-C).", "Our DFT code, r²SCAN DFPT Γ-point phonons, permittivity and Born charges with their ground state (4 atoms, 392 k-points, further k-points of its own for the field's response): 3.9 min on 4 vCPUs (Intel Xeon Platinum 8259CL).", "pydefect, finite-size charge corrections, 11 runs: 3 s each on 4 vCPUs (AMD EPYC), summing to 33 s.", "Its runs, timed or not, include those on the perfect crystal, and any on an element, but not those behind its hull of competing phases."]}}